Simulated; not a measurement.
{"material": "amorphous PrScO₃ on GaN", "family": "amorphous insulators on GaN and silicon carbide", "design": {"channel": "GaN", "host": "Sc", "guest": "Pr", "share": 0.5, "nitrogen": 0}, "what": "one periodic stack of amorphous PrScO₃ and GaN(0001), with two interfaces", "formula": "Ga120Pr21Sc21H18N120O72", "method": "Quenched from the melt with the learned potential PET-MAD, and partly relaxed in r²SCAN (our DFT code) with the channel's inner planes held. The barriers use this stack's line-up, HSE06 edges for the channel, and dielectric-dependent PBE0 edges for the vibrating glass. The channel is two mirrored halves, whose backs are capped with hydrogen and face each other across a gap.", "check_against_measurements": {"summary": "Barriers for holes were compared with 18 photoemission values from three groups, mostly of simple oxides on GaN. A change of insulator within one group's values was 0.63 eV off, against 1.03 eV for predicting no change, but among the metal oxides alone it was hardly better than predicting no change. Barriers for electrons failed the same check (1.6 eV off, no better than no change), and oxynitrides, the interface's own dipole and the other properties are unchecked.", "properties": {"barrier for holes": {"bar": "missed, with an error in a change of 0.63 eV, where 0.5 was allowed and predicting no change gives 1.03", "least_change_taken_as_resolved": "0.65 eV"}}, "failed": {"barrier for electrons": "an error in a change of 1.63 eV, against a bar of 0.50 and 1.60 for predicting no change"}}, "known_limit": "Against 12 measured cases on GaN and SiC, ten of this method's conduction edges were within about 0.8 eV, as often high as low. MgO's was about 3 eV too low, and that of an oxide of Al and Ti 1.5 eV too high. So a change in the barrier for electrons between insulators was no better than predicting none. Where our DFT code holds a lanthanide's 4f shell in the core, it uses pslibrary's PAW files with an added f projector. That projector was set by agreement with VASP, so a repeat in VASP isn't wholly independent.", "caveats": ["The learned potential treated Pr as La. DFT has Pr with its 4f shell in the core, so the edges leave out any 4f levels.", "By our own rule, a cell is partly crystallised if its cations' strongest Bragg peak is over half a perfect crystal's. Glassy ones have 0.15 to 0.4 of it, and some lie between.", "The hybrid's gaps of these glasses can miss those of real films by about 2 eV either way. Silica's is 9.9 eV against a measured 8.9 (Afanas'ev and Stesmans, 2000), and MgO's barriers on GaN are 2.3 eV for holes and 0.1 for electrons, against a measured 1.2 and 2.8 (Supardan and colleagues, 2019)."], "quench_ps": 13.8, "partly_crystallised": false, "strongest_bragg_peak_of_the_cations": 0.202, "barriers_ev": {"electrons": 1.505, "holes": 0.681}, "r2scan_gap_at_one_k_point_ev": 2.296, "largest_force_left_ev_angstrom": 0.028, "structure_from_learned_potential": {"lattice_angstrom": [[9.567, 5.524, 0.0], [-9.567, 5.524, 0.0], [0.0, 0.0, 46.934]], "sites_fractional": [["Ga", 0.0007, 0.4954, 0.6007], ["Ga", 0.1704, 0.8384, 0.5999], ["Ga", 0.0024, 0.0009, 0.5889], ["Ga", 0.1723, 0.3345, 0.5985], ["Ga", 0.3348, 0.6663, 0.5897], ["Ga", 0.3388, 0.165, 0.5977], ["Ga", 0.5068, 0.4958, 0.5995], ["Ga", 0.6715, 0.8327, 0.5989], ["Ga", 0.5057, 0.9998, 0.5973], ["Ga", 0.6712, 0.331, 0.5983], ["Ga", 0.8364, 0.6666, 0.599], ["Ga", 0.8372, 0.1674, 0.5988], ["N", 0.1665, 0.6669, 0.5853], ["N", 0.3365, 0.9974, 0.5841], ["N", 0.1719, 0.1679, 0.5838], ["N", 0.3394, 0.5001, 0.5844], ["N", 0.5041, 0.832, 0.5836], ["N", 0.504, 0.3317, 0.5838], ["N", 0.669, 0.6656, 0.5848], ["N", 0.8345, 0.9996, 0.5834], ["N", 0.6724, 0.166, 0.5835], ["N", 0.8383, 0.5002, 0.5851], ["N", 0.0032, 0.8334, 0.5837], ["N", 0.0054, 0.3336, 0.5848], ["Ga", 0.1639, 0.6663, 0.5423], ["Ga", 0.3336, 0.9994, 0.5427], ["Ga", 0.1696, 0.1689, 0.5415], ["Ga", 0.3347, 0.4982, 0.5419], ["Ga", 0.5024, 0.8353, 0.5415], ["Ga", 0.5013, 0.3335, 0.5426], ["Ga", 0.6668, 0.6662, 0.5432], ["Ga", 0.8313, 0.0002, 0.5415], ["Ga", 0.6677, 0.1674, 0.5424], ["Ga", 0.8337, 0.4995, 0.5433], ["Ga", 1.0, 0.8308, 0.5417], ["Ga", 0.0003, 0.3336, 0.5432], ["N", 0.0, 0.5, 0.5288], ["N", 0.1667, 0.8333, 0.5288], ["N", 0.0, 0.0, 0.5288], ["N", 0.1667, 0.3333, 0.5288], ["N", 0.3333, 0.6667, 0.5288], ["N", 0.3333, 0.1667, 0.5288], ["N", 0.5, 0.5, 0.5288], ["N", 0.6667, 0.8333, 0.5288], ["N", 0.5, 0.0, 0.5288], ["N", 0.6667, 0.3333, 0.5288], ["N", 0.8333, 0.6667, 0.5288], ["N", 0.8333, 0.1667, 0.5288], ["Ga", 0.0, 0.5, 0.4871], ["Ga", 0.1667, 0.8333, 0.4871], ["Ga", 0.0, 0.0, 0.4871], ["Ga", 0.1667, 0.3333, 0.4871], ["Ga", 0.3333, 0.6667, 0.4871], ["Ga", 0.3333, 0.1667, 0.4871], ["Ga", 0.5, 0.5, 0.4871], ["Ga", 0.6667, 0.8333, 0.4871], ["Ga", 0.5, 0.0, 0.4871], ["Ga", 0.6667, 0.3333, 0.4871], ["Ga", 0.8333, 0.6667, 0.4871], ["Ga", 0.8333, 0.1667, 0.4871], ["N", 0.1667, 0.6667, 0.4735], ["N", 0.3333, 1.0, 0.4735], ["N", 0.1667, 0.1667, 0.4735], ["N", 0.3333, 0.5, 0.4735], ["N", 0.5, 0.8333, 0.4735], ["N", 0.5, 0.3333, 0.4735], ["N", 0.6667, 0.6667, 0.4735], ["N", 0.8333, 1.0, 0.4735], ["N", 0.6667, 0.1667, 0.4735], ["N", 0.8333, 0.5, 0.4735], ["N", 0.0, 0.8333, 0.4735], ["N", 1.0, 0.3333, 0.4735], ["Ga", 0.1667, 0.6667, 0.4318], ["Ga", 0.3333, 1.0, 0.4318], ["Ga", 0.1667, 0.1667, 0.4318], ["Ga", 0.3333, 0.5, 0.4318], ["Ga", 0.5, 0.8333, 0.4318], ["Ga", 0.5, 0.3333, 0.4318], ["Ga", 0.6667, 0.6667, 0.4318], ["Ga", 0.8333, 1.0, 0.4318], ["Ga", 0.6667, 0.1667, 0.4318], ["Ga", 0.8333, 0.5, 0.4318], ["Ga", 0.0, 0.8333, 0.4318], ["Ga", 1.0, 0.3333, 0.4318], ["N", 0.0, 0.5, 0.4182], ["N", 0.1667, 0.8333, 0.4182], ["N", 0.0, 0.0, 0.4182], ["N", 0.1667, 0.3333, 0.4182], ["N", 0.3333, 0.6667, 0.4182], ["N", 0.3333, 0.1667, 0.4182], ["N", 0.5, 0.5, 0.4182], ["N", 0.6667, 0.8333, 0.4182], ["N", 0.5, 0.0, 0.4182], ["N", 0.6667, 0.3333, 0.4182], ["N", 0.8333, 0.6667, 0.4182], ["N", 0.8333, 0.1667, 0.4182], ["Ga", 0.0, 0.5, 0.3765], ["Ga", 0.1667, 0.8333, 0.3765], ["Ga", 0.0, 0.0, 0.3765], ["Ga", 0.1667, 0.3333, 0.3765], ["Ga", 0.3333, 0.6667, 0.3765], ["Ga", 0.3333, 0.1667, 0.3765], ["Ga", 0.5, 0.5, 0.3765], ["Ga", 0.6667, 0.8333, 0.3765], ["Ga", 0.5, 0.0, 0.3765], ["Ga", 0.6667, 0.3333, 0.3765], ["Ga", 0.8333, 0.6667, 0.3765], ["Ga", 0.8333, 0.1667, 0.3765], ["N", 0.1667, 0.6667, 0.3628], ["N", 0.3333, 1.0, 0.3628], ["N", 0.1667, 0.1667, 0.3628], ["N", 0.3333, 0.5, 0.3628], ["N", 0.5, 0.8333, 0.3628], ["N", 0.5, 0.3333, 0.3628], ["N", 0.6667, 0.6667, 0.3628], ["N", 0.8333, 1.0, 0.3628], ["N", 0.6667, 0.1667, 0.3628], ["N", 0.8333, 0.5, 0.3628], ["N", 0.0, 0.8333, 0.3628], ["N", 1.0, 0.3333, 0.3628], ["H", 0.3333, 1.0, 0.3411], ["H", 0.1667, 0.1667, 0.3411], ["H", 0.3333, 0.5, 0.3411], ["H", 0.5, 0.8333, 0.3411], ["H", 0.6667, 0.6667, 0.3411], ["H", 0.6667, 0.1667, 0.3411], ["H", 0.8333, 0.5, 0.3411], ["H", 0.0, 0.8333, 0.3411], ["H", 1.0, 0.3333, 0.3411], ["Ga", 0.9961, 0.4981, 0.0013], ["Ga", 0.1684, 0.8385, 0.0003], ["Ga", 0.9915, 0.9957, 0.9992], ["Ga", 0.1616, 0.3305, 0.0012], ["Ga", 0.3277, 0.6618, 0.0021], ["Ga", 0.3298, 0.1675, 0.9976], ["Ga", 0.5002, 0.4996, 0.0003], ["Ga", 0.6646, 0.8324, 0.0013], ["Ga", 0.4984, 0.0066, 0.002], ["Ga", 0.6665, 0.3329, 0.0005], ["Ga", 0.8343, 0.6681, 0.9978], ["Ga", 0.833, 0.1661, 0.9998], ["N", 0.1632, 0.6673, 0.0139], ["N", 0.3323, 0.0055, 0.014], ["N", 0.1618, 0.1627, 0.0128], ["N", 0.3314, 0.4958, 0.0139], ["N", 0.4959, 0.8347, 0.0135], ["N", 0.497, 0.3305, 0.013], ["N", 0.6673, 0.6663, 0.0133], ["N", 0.8299, 0.9999, 0.014], ["N", 0.6683, 0.1684, 0.0141], ["N", 0.8308, 0.5017, 0.0136], ["N", 0.9972, 0.8329, 0.0129], ["N", 0.9973, 0.3323, 0.0144], ["Ga", 0.1661, 0.667, 0.0555], ["Ga", 0.333, 0.0012, 0.0555], ["Ga", 0.1663, 0.1656, 0.0548], ["Ga", 0.3333, 0.4991, 0.0556], ["Ga", 0.4998, 0.8338, 0.0555], ["Ga", 0.4991, 0.3322, 0.0549], ["Ga", 0.6674, 0.6664, 0.0551], ["Ga", 0.8335, 0.0005, 0.0555], ["Ga", 0.6676, 0.1673, 0.0556], ["Ga", 0.8329, 0.5008, 0.0552], ["Ga", 0.9991, 0.833, 0.0548], ["Ga", 0.9996, 0.333, 0.0557], ["N", 0.0, 0.5, 0.069], ["N", 0.1667, 0.8333, 0.069], ["N", 0.0, 0.0, 0.069], ["N", 0.1667, 0.3333, 0.069], ["N", 0.3333, 0.6667, 0.069], ["N", 0.3333, 0.1667, 0.069], ["N", 0.5, 0.5, 0.069], ["N", 0.6667, 0.8333, 0.069], ["N", 0.5, 0.0, 0.069], ["N", 0.6667, 0.3333, 0.069], ["N", 0.8333, 0.6667, 0.069], ["N", 0.8333, 0.1667, 0.069], ["Ga", 0.0, 0.5, 0.1107], ["Ga", 0.1667, 0.8333, 0.1107], ["Ga", 0.0, 0.0, 0.1107], ["Ga", 0.1667, 0.3333, 0.1107], ["Ga", 0.3333, 0.6667, 0.1107], ["Ga", 0.3333, 0.1667, 0.1107], ["Ga", 0.5, 0.5, 0.1107], ["Ga", 0.6667, 0.8333, 0.1107], ["Ga", 0.5, 0.0, 0.1107], ["Ga", 0.6667, 0.3333, 0.1107], ["Ga", 0.8333, 0.6667, 0.1107], ["Ga", 0.8333, 0.1667, 0.1107], ["N", 0.1667, 0.6667, 0.1243], ["N", 0.3333, 1.0, 0.1243], ["N", 0.1667, 0.1667, 0.1243], ["N", 0.3333, 0.5, 0.1243], ["N", 0.5, 0.8333, 0.1243], ["N", 0.5, 0.3333, 0.1243], ["N", 0.6667, 0.6667, 0.1243], ["N", 0.8333, 1.0, 0.1243], ["N", 0.6667, 0.1667, 0.1243], ["N", 0.8333, 0.5, 0.1243], ["N", 0.0, 0.8333, 0.1243], ["N", 1.0, 0.3333, 0.1243], ["Ga", 0.1667, 0.6667, 0.166], ["Ga", 0.3333, 1.0, 0.166], ["Ga", 0.1667, 0.1667, 0.166], ["Ga", 0.3333, 0.5, 0.166], ["Ga", 0.5, 0.8333, 0.166], ["Ga", 0.5, 0.3333, 0.166], ["Ga", 0.6667, 0.6667, 0.166], ["Ga", 0.8333, 1.0, 0.166], ["Ga", 0.6667, 0.1667, 0.166], ["Ga", 0.8333, 0.5, 0.166], ["Ga", 0.0, 0.8333, 0.166], ["Ga", 1.0, 0.3333, 0.166], ["N", 0.0, 0.5, 0.1796], ["N", 0.1667, 0.8333, 0.1796], ["N", 0.0, 0.0, 0.1796], ["N", 0.1667, 0.3333, 0.1796], ["N", 0.3333, 0.6667, 0.1796], ["N", 0.3333, 0.1667, 0.1796], ["N", 0.5, 0.5, 0.1796], ["N", 0.6667, 0.8333, 0.1796], ["N", 0.5, 0.0, 0.1796], ["N", 0.6667, 0.3333, 0.1796], ["N", 0.8333, 0.6667, 0.1796], ["N", 0.8333, 0.1667, 0.1796], ["Ga", 0.0, 0.5, 0.2213], ["Ga", 0.1667, 0.8333, 0.2213], ["Ga", 0.0, 0.0, 0.2213], ["Ga", 0.1667, 0.3333, 0.2213], ["Ga", 0.3333, 0.6667, 0.2213], ["Ga", 0.3333, 0.1667, 0.2213], ["Ga", 0.5, 0.5, 0.2213], ["Ga", 0.6667, 0.8333, 0.2213], ["Ga", 0.5, 0.0, 0.2213], ["Ga", 0.6667, 0.3333, 0.2213], ["Ga", 0.8333, 0.6667, 0.2213], ["Ga", 0.8333, 0.1667, 0.2213], ["N", 0.1667, 0.6667, 0.235], ["N", 0.3333, 1.0, 0.235], ["N", 0.1667, 0.1667, 0.235], ["N", 0.3333, 0.5, 0.235], ["N", 0.5, 0.8333, 0.235], ["N", 0.5, 0.3333, 0.235], ["N", 0.6667, 0.6667, 0.235], ["N", 0.8333, 1.0, 0.235], ["N", 0.6667, 0.1667, 0.235], ["N", 0.8333, 0.5, 0.235], ["N", 0.0, 0.8333, 0.235], ["N", 1.0, 0.3333, 0.235], ["H", 0.3333, 1.0, 0.2567], ["H", 0.1667, 0.1667, 0.2567], ["H", 0.3333, 0.5, 0.2567], ["H", 0.5, 0.8333, 0.2567], ["H", 0.6667, 0.6667, 0.2567], ["H", 0.6667, 0.1667, 0.2567], ["H", 0.8333, 0.5, 0.2567], ["H", 0.0, 0.8333, 0.2567], ["H", 1.0, 0.3333, 0.2567], ["Pr", 0.0903, 0.4449, 0.8681], ["O", 0.6729, 0.8482, 0.6373], ["O", 0.8373, 0.179, 0.96], ["O", 0.3454, 0.1585, 0.6363], ["O", 0.1829, 0.857, 0.9616], ["Pr", 0.7289, 0.4995, 0.6708], ["Pr", 0.7888, 0.8773, 0.9236], ["O", 0.4198, 0.9602, 0.8667], ["O", 0.9687, 0.4517, 0.7646], ["O", 0.7378, 0.8294, 0.7976], ["O", 0.9131, 0.4935, 0.8571], ["O", 0.5748, 0.2057, 0.9052], ["Sc", 0.4851, 0.8404, 0.9482], ["O", 0.3088, 0.1685, 0.9576], ["O", 0.0167, 0.4911, 0.6398], ["Sc", 0.1314, 0.1401, 0.9407], ["Sc", 0.3622, 0.4071, 0.7335], ["O", 0.7708, 0.0937, 0.8241], ["O", 0.1679, 0.7396, 0.8155], ["O", 0.8388, 0.0762, 0.693], ["O", 0.8465, 0.3026, 0.9055], ["O", 0.3163, 0.2083, 0.7326], ["Sc", 0.6774, 0.1747, 0.9383], ["Sc", 0.7358, 0.8794, 0.7176], ["O", 0.7787, 0.5005, 0.8003], ["Pr", 0.9564, 0.8649, 0.6709], ["O", 0.1503, 0.8365, 0.6384], ["Sc", 0.3577, 0.8099, 0.8318], ["O", 0.3348, 0.6542, 0.963], ["O", 0.9914, 0.4891, 0.962], ["O", 0.5268, 0.0043, 0.6356], ["Pr", 0.3487, 0.0361, 0.9206], ["Sc", 0.5738, 0.4051, 0.793], ["Pr", 0.3939, 0.8373, 0.7155], ["O", 0.9818, 0.7916, 0.7793], ["Pr", 0.8403, 0.3289, 0.8088], ["O", 0.1455, 0.3192, 0.9612], ["Sc", 0.5304, 0.6497, 0.7804], ["O", 0.1315, 0.2593, 0.9044], ["O", 0.5155, 0.6853, 0.9085], ["Pr", 0.0779, 0.6811, 0.9335], ["O", 0.996, 0.6915, 0.6902], ["Pr", 0.2431, 0.9481, 0.7771], ["O", 0.1075, 0.0884, 0.7718], ["O", 0.558, 0.4735, 0.7546], ["Pr", 0.9326, 0.6919, 0.8254], ["O", 0.846, 0.6804, 0.6374], ["O", 0.0209, 0.0338, 0.8319], ["Pr", 0.544, 0.2282, 0.7285], ["Pr", 0.4902, 0.6527, 0.6654], ["Pr", 0.8725, 0.253, 0.7342], ["O", 0.7885, 0.4017, 0.713], ["Pr", 0.6874, 0.0857, 0.8711], ["O", 0.4356, 0.0017, 0.7497], ["Sc", 0.0916, 0.0967, 0.8756], ["O", 0.7301, 0.7159, 0.6909], ["O", 0.5938, 0.8428, 0.8561], ["O", 0.1203, 0.0002, 0.9085], ["O", 0.5045, 0.3023, 0.6834], ["O", 0.6768, 0.5122, 0.8992], ["Pr", 0.9363, 0.6271, 0.7401], ["O", 0.4028, 0.2163, 0.8011], ["Pr", 0.2042, 0.2432, 0.8093], ["Sc", 0.1103, 0.1222, 0.7243], ["Sc", 0.5062, 0.1549, 0.6564], ["O", 0.4282, 0.7393, 0.7996], ["Sc", 0.9954, 0.3424, 0.9376], ["O", 0.8349, 0.6605, 0.9572], ["Sc", 0.6826, 0.01, 0.6619], ["O", 0.3609, 0.4525, 0.6928], ["O", 0.6723, 0.3169, 0.6372], ["O", 0.7949, 0.7472, 0.854], ["Sc", 0.4386, 0.7967, 0.8879], ["O", 0.3274, 0.4825, 0.7695], ["O", 0.5054, 0.0227, 0.9617], ["O", 0.5825, 0.8544, 0.691], ["O", 0.2898, 0.6877, 0.6757], ["O", 0.8098, 0.0276, 0.7527], ["O", 0.9651, 0.9932, 0.9597], ["Sc", 0.1178, 0.6724, 0.6608], ["O", 0.1383, 0.5155, 0.9148], ["Sc", 0.9135, 0.929, 0.7712], ["O", 0.2012, 0.3365, 0.6368], ["Sc", 0.4296, 0.1337, 0.8397], ["O", 0.5102, 0.4952, 0.9607], ["Pr", 0.5691, 0.6141, 0.861], ["O", 0.6219, 0.9693, 0.9155], ["O", 0.6527, 0.8325, 0.9622], ["Sc", 0.6682, 0.4921, 0.9421], ["O", 0.2854, 0.1809, 0.8556], ["O", 0.3259, 0.8153, 0.919], ["O", 0.1017, 0.2966, 0.7249], ["O", 0.5052, 0.4801, 0.6384], ["O", 0.4237, 0.9906, 0.8109], ["Pr", 0.3359, 0.492, 0.9321], ["Pr", 0.0315, 0.2865, 0.6691], ["O", 0.9452, 0.9097, 0.7265], ["Sc", 0.7317, 0.3815, 0.8822], ["O", 0.3086, 0.6432, 0.8614], ["Pr", 0.6113, 0.9762, 0.7823], ["O", 0.6691, 0.3302, 0.9607], ["O", 0.6358, 0.267, 0.8463], ["O", 0.1327, 0.1325, 0.6806], ["O", 0.8724, 0.0218, 0.8807], ["O", 0.5585, 0.7783, 0.7458], ["O", 0.8527, 0.1554, 0.6372], ["O", 0.6993, 0.2149, 0.7695], ["Pr", 0.1905, 0.574, 0.7819], ["O", 0.1814, 0.7378, 0.748], ["Sc", 0.3337, 0.2971, 0.6638], ["Sc", 0.812, 0.9309, 0.8375], ["O", 0.5207, 0.522, 0.8152], ["O", 0.5463, 0.0768, 0.692], ["O", 0.0881, 0.382, 0.8192]]}, "structure_after_r2scan": {"lattice_angstrom": [[9.567, 5.524, 0.0], [-9.567, 5.524, 0.0], [0.0, 0.0, 46.934]], "sites_fractional": [["Ga", 0.0007, 0.4949, 0.6012], ["Ga", 0.1695, 0.8387, 0.6004], ["Ga", 0.0024, 0.0011, 0.5898], ["Ga", 0.1718, 0.3345, 0.5988], ["Ga", 0.3345, 0.6669, 0.5902], ["Ga", 0.3388, 0.1654, 0.5982], ["Ga", 0.5066, 0.4964, 0.6002], ["Ga", 0.6704, 0.8321, 0.5992], ["Ga", 0.5052, 0.001, 0.5977], ["Ga", 0.6712, 0.3322, 0.5991], ["Ga", 0.8358, 0.6667, 0.5998], ["Ga", 0.8366, 0.1674, 0.599], ["N", 0.1659, 0.6672, 0.5854], ["N", 0.3358, 0.9977, 0.5843], ["N", 0.172, 0.1679, 0.584], ["N", 0.3391, 0.5006, 0.5845], ["N", 0.5037, 0.8332, 0.5837], ["N", 0.504, 0.3323, 0.5841], ["N", 0.6688, 0.6656, 0.5849], ["N", 0.8341, 0.9995, 0.5836], ["N", 0.6721, 0.1673, 0.5838], ["N", 0.8385, 0.5007, 0.5854], ["N", 0.0026, 0.8333, 0.5839], ["N", 0.005, 0.3335, 0.5849], ["Ga", 0.1638, 0.6664, 0.5428], ["Ga", 0.3335, 0.9996, 0.5431], ["Ga", 0.1695, 0.1688, 0.5419], ["Ga", 0.3348, 0.4983, 0.5423], ["Ga", 0.5023, 0.8355, 0.5419], ["Ga", 0.5014, 0.3336, 0.5431], ["Ga", 0.6668, 0.6661, 0.5435], ["Ga", 0.8314, 0.0003, 0.5419], ["Ga", 0.6677, 0.1678, 0.5429], ["Ga", 0.8337, 0.4996, 0.5437], ["Ga", 0.9998, 0.8308, 0.5421], ["Ga", 0.0002, 0.3337, 0.5434], ["N", 0.0, 0.5, 0.5288], ["N", 0.1667, 0.8333, 0.5288], ["N", 0.0, 0.0, 0.5288], ["N", 0.1667, 0.3333, 0.5288], ["N", 0.3333, 0.6667, 0.5288], ["N", 0.3333, 0.1667, 0.5288], ["N", 0.5, 0.5, 0.5288], ["N", 0.6667, 0.8333, 0.5288], ["N", 0.5, 0.0, 0.5288], ["N", 0.6667, 0.3333, 0.5288], ["N", 0.8333, 0.6667, 0.5288], ["N", 0.8333, 0.1667, 0.5288], ["Ga", 0.0, 0.5, 0.4871], ["Ga", 0.1667, 0.8333, 0.4871], ["Ga", 0.0, 0.0, 0.4871], ["Ga", 0.1667, 0.3333, 0.4871], ["Ga", 0.3333, 0.6667, 0.4871], ["Ga", 0.3333, 0.1667, 0.4871], ["Ga", 0.5, 0.5, 0.4871], ["Ga", 0.6667, 0.8333, 0.4871], ["Ga", 0.5, 0.0, 0.4871], ["Ga", 0.6667, 0.3333, 0.4871], ["Ga", 0.8333, 0.6667, 0.4871], ["Ga", 0.8333, 0.1667, 0.4871], ["N", 0.1667, 0.6667, 0.4735], ["N", 0.3333, 1.0, 0.4735], ["N", 0.1667, 0.1667, 0.4735], ["N", 0.3333, 0.5, 0.4735], ["N", 0.5, 0.8333, 0.4735], ["N", 0.5, 0.3333, 0.4735], ["N", 0.6667, 0.6667, 0.4735], ["N", 0.8333, 1.0, 0.4735], ["N", 0.6667, 0.1667, 0.4735], ["N", 0.8333, 0.5, 0.4735], ["N", 0.0, 0.8333, 0.4735], ["N", 1.0, 0.3333, 0.4735], ["Ga", 0.1667, 0.6667, 0.4318], ["Ga", 0.3333, 1.0, 0.4318], ["Ga", 0.1667, 0.1667, 0.4318], ["Ga", 0.3333, 0.5, 0.4318], ["Ga", 0.5, 0.8333, 0.4318], ["Ga", 0.5, 0.3333, 0.4318], ["Ga", 0.6667, 0.6667, 0.4318], ["Ga", 0.8333, 1.0, 0.4318], ["Ga", 0.6667, 0.1667, 0.4318], ["Ga", 0.8333, 0.5, 0.4318], ["Ga", 0.0, 0.8333, 0.4318], ["Ga", 1.0, 0.3333, 0.4318], ["N", 0.0, 0.5, 0.4182], ["N", 0.1667, 0.8333, 0.4182], ["N", 0.0, 0.0, 0.4182], ["N", 0.1667, 0.3333, 0.4182], ["N", 0.3333, 0.6667, 0.4182], ["N", 0.3333, 0.1667, 0.4182], ["N", 0.5, 0.5, 0.4182], ["N", 0.6667, 0.8333, 0.4182], ["N", 0.5, 0.0, 0.4182], ["N", 0.6667, 0.3333, 0.4182], ["N", 0.8333, 0.6667, 0.4182], ["N", 0.8333, 0.1667, 0.4182], ["Ga", 0.0, 0.5, 0.3765], ["Ga", 0.1667, 0.8333, 0.3765], ["Ga", 0.0, 0.0, 0.3765], ["Ga", 0.1667, 0.3333, 0.3765], ["Ga", 0.3333, 0.6667, 0.3765], ["Ga", 0.3333, 0.1667, 0.3765], ["Ga", 0.5, 0.5, 0.3765], ["Ga", 0.6667, 0.8333, 0.3765], ["Ga", 0.5, 0.0, 0.3765], ["Ga", 0.6667, 0.3333, 0.3765], ["Ga", 0.8333, 0.6667, 0.3765], ["Ga", 0.8333, 0.1667, 0.3765], ["N", 0.1667, 0.6667, 0.3628], ["N", 0.3333, 1.0, 0.3628], ["N", 0.1667, 0.1667, 0.3628], ["N", 0.3333, 0.5, 0.3628], ["N", 0.5, 0.8333, 0.3628], ["N", 0.5, 0.3333, 0.3628], ["N", 0.6667, 0.6667, 0.3628], ["N", 0.8333, 1.0, 0.3628], ["N", 0.6667, 0.1667, 0.3628], ["N", 0.8333, 0.5, 0.3628], ["N", 0.0, 0.8333, 0.3628], ["N", 1.0, 0.3333, 0.3628], ["H", 0.3333, 1.0, 0.3411], ["H", 0.1667, 0.1667, 0.3411], ["H", 0.3333, 0.5, 0.3411], ["H", 0.5, 0.8333, 0.3411], ["H", 0.6667, 0.6667, 0.3411], ["H", 0.6667, 0.1667, 0.3411], ["H", 0.8333, 0.5, 0.3411], ["H", 0.0, 0.8333, 0.3411], ["H", 1.0, 0.3333, 0.3411], ["Ga", 0.9956, 0.4985, 0.0012], ["Ga", 0.1679, 0.8393, 0.0], ["Ga", 0.9903, 0.9963, 0.9984], ["Ga", 0.1612, 0.331, 0.0006], ["Ga", 0.3269, 0.6622, 0.0018], ["Ga", 0.3292, 0.1675, 0.9974], ["Ga", 0.4983, 0.4994, 0.9999], ["Ga", 0.6638, 0.8333, 0.0009], ["Ga", 0.4975, 0.0073, 0.0016], ["Ga", 0.6659, 0.3341, 0.0003], ["Ga", 0.8333, 0.6679, 0.9973], ["Ga", 0.8322, 0.1669, 0.9993], ["N", 0.1626, 0.6679, 0.0139], ["N", 0.3319, 0.006, 0.014], ["N", 0.161, 0.1629, 0.0126], ["N", 0.3306, 0.4963, 0.0139], ["N", 0.4951, 0.8353, 0.0135], ["N", 0.4963, 0.3311, 0.013], ["N", 0.6664, 0.6665, 0.013], ["N", 0.8296, 0.0008, 0.0138], ["N", 0.6678, 0.1692, 0.0139], ["N", 0.8304, 0.5024, 0.0136], ["N", 0.9962, 0.8335, 0.0126], ["N", 0.997, 0.3326, 0.0142], ["Ga", 0.1659, 0.6671, 0.0553], ["Ga", 0.3329, 0.0013, 0.0553], ["Ga", 0.1661, 0.1656, 0.0545], ["Ga", 0.3331, 0.499, 0.0554], ["Ga", 0.4996, 0.8339, 0.0553], ["Ga", 0.4989, 0.3323, 0.0547], ["Ga", 0.6673, 0.6664, 0.0548], ["Ga", 0.8335, 0.0007, 0.0552], ["Ga", 0.6675, 0.1674, 0.0554], ["Ga", 0.8328, 0.5009, 0.055], ["Ga", 0.9988, 0.8331, 0.0545], ["Ga", 0.9995, 0.333, 0.0555], ["N", 0.0, 0.5, 0.069], ["N", 0.1667, 0.8333, 0.069], ["N", 0.0, 0.0, 0.069], ["N", 0.1667, 0.3333, 0.069], ["N", 0.3333, 0.6667, 0.069], ["N", 0.3333, 0.1667, 0.069], ["N", 0.5, 0.5, 0.069], ["N", 0.6667, 0.8333, 0.069], ["N", 0.5, 0.0, 0.069], ["N", 0.6667, 0.3333, 0.069], ["N", 0.8333, 0.6667, 0.069], ["N", 0.8333, 0.1667, 0.069], ["Ga", 0.0, 0.5, 0.1107], ["Ga", 0.1667, 0.8333, 0.1107], ["Ga", 0.0, 0.0, 0.1107], ["Ga", 0.1667, 0.3333, 0.1107], ["Ga", 0.3333, 0.6667, 0.1107], ["Ga", 0.3333, 0.1667, 0.1107], ["Ga", 0.5, 0.5, 0.1107], ["Ga", 0.6667, 0.8333, 0.1107], ["Ga", 0.5, 0.0, 0.1107], ["Ga", 0.6667, 0.3333, 0.1107], ["Ga", 0.8333, 0.6667, 0.1107], ["Ga", 0.8333, 0.1667, 0.1107], ["N", 0.1667, 0.6667, 0.1243], ["N", 0.3333, 1.0, 0.1243], ["N", 0.1667, 0.1667, 0.1243], ["N", 0.3333, 0.5, 0.1243], ["N", 0.5, 0.8333, 0.1243], ["N", 0.5, 0.3333, 0.1243], ["N", 0.6667, 0.6667, 0.1243], ["N", 0.8333, 1.0, 0.1243], ["N", 0.6667, 0.1667, 0.1243], ["N", 0.8333, 0.5, 0.1243], ["N", 0.0, 0.8333, 0.1243], ["N", 1.0, 0.3333, 0.1243], ["Ga", 0.1667, 0.6667, 0.166], ["Ga", 0.3333, 1.0, 0.166], ["Ga", 0.1667, 0.1667, 0.166], ["Ga", 0.3333, 0.5, 0.166], ["Ga", 0.5, 0.8333, 0.166], ["Ga", 0.5, 0.3333, 0.166], ["Ga", 0.6667, 0.6667, 0.166], ["Ga", 0.8333, 1.0, 0.166], ["Ga", 0.6667, 0.1667, 0.166], ["Ga", 0.8333, 0.5, 0.166], ["Ga", 0.0, 0.8333, 0.166], ["Ga", 1.0, 0.3333, 0.166], ["N", 0.0, 0.5, 0.1796], ["N", 0.1667, 0.8333, 0.1796], ["N", 0.0, 0.0, 0.1796], ["N", 0.1667, 0.3333, 0.1796], ["N", 0.3333, 0.6667, 0.1796], ["N", 0.3333, 0.1667, 0.1796], ["N", 0.5, 0.5, 0.1796], ["N", 0.6667, 0.8333, 0.1796], ["N", 0.5, 0.0, 0.1796], ["N", 0.6667, 0.3333, 0.1796], ["N", 0.8333, 0.6667, 0.1796], ["N", 0.8333, 0.1667, 0.1796], ["Ga", 0.0, 0.5, 0.2213], ["Ga", 0.1667, 0.8333, 0.2213], ["Ga", 0.0, 0.0, 0.2213], ["Ga", 0.1667, 0.3333, 0.2213], ["Ga", 0.3333, 0.6667, 0.2213], ["Ga", 0.3333, 0.1667, 0.2213], ["Ga", 0.5, 0.5, 0.2213], ["Ga", 0.6667, 0.8333, 0.2213], ["Ga", 0.5, 0.0, 0.2213], ["Ga", 0.6667, 0.3333, 0.2213], ["Ga", 0.8333, 0.6667, 0.2213], ["Ga", 0.8333, 0.1667, 0.2213], ["N", 0.1667, 0.6667, 0.235], ["N", 0.3333, 1.0, 0.235], ["N", 0.1667, 0.1667, 0.235], ["N", 0.3333, 0.5, 0.235], ["N", 0.5, 0.8333, 0.235], ["N", 0.5, 0.3333, 0.235], ["N", 0.6667, 0.6667, 0.235], ["N", 0.8333, 1.0, 0.235], ["N", 0.6667, 0.1667, 0.235], ["N", 0.8333, 0.5, 0.235], ["N", 0.0, 0.8333, 0.235], ["N", 1.0, 0.3333, 0.235], ["H", 0.3333, 1.0, 0.2567], ["H", 0.1667, 0.1667, 0.2567], ["H", 0.3333, 0.5, 0.2567], ["H", 0.5, 0.8333, 0.2567], ["H", 0.6667, 0.6667, 0.2567], ["H", 0.6667, 0.1667, 0.2567], ["H", 0.8333, 0.5, 0.2567], ["H", 0.0, 0.8333, 0.2567], ["H", 1.0, 0.3333, 0.2567], ["Pr", 0.0856, 0.4523, 0.8672], ["O", 0.6659, 0.8449, 0.6374], ["O", 0.8353, 0.1818, 0.9598], ["O", 0.3464, 0.1601, 0.6367], ["O", 0.1848, 0.8583, 0.9617], ["Pr", 0.7229, 0.502, 0.6724], ["Pr", 0.7847, 0.8862, 0.9224], ["O", 0.4191, 0.9639, 0.8669], ["O", 0.965, 0.4454, 0.7644], ["O", 0.7312, 0.8315, 0.7977], ["O", 0.9095, 0.499, 0.8569], ["O", 0.5709, 0.2094, 0.9054], ["Sc", 0.4824, 0.8404, 0.9476], ["O", 0.3072, 0.1655, 0.9576], ["O", 0.0212, 0.4905, 0.64], ["Sc", 0.1331, 0.142, 0.94], ["Sc", 0.3644, 0.4097, 0.734], ["O", 0.7601, 0.0928, 0.8237], ["O", 0.1583, 0.7368, 0.815], ["O", 0.8347, 0.0754, 0.6929], ["O", 0.8419, 0.3032, 0.9047], ["O", 0.3084, 0.2096, 0.7323], ["Sc", 0.6744, 0.1772, 0.938], ["Sc", 0.7298, 0.8807, 0.7176], ["O", 0.7749, 0.4991, 0.8002], ["Pr", 0.952, 0.8624, 0.6726], ["O", 0.1469, 0.8351, 0.6388], ["Sc", 0.3469, 0.8115, 0.8316], ["O", 0.3328, 0.6542, 0.9629], ["O", 0.9917, 0.489, 0.9621], ["O", 0.5243, 0.0081, 0.636], ["Pr", 0.3453, 0.0328, 0.9207], ["Sc", 0.5711, 0.4085, 0.793], ["Pr", 0.3941, 0.8411, 0.7161], ["O", 0.9717, 0.7878, 0.7782], ["Pr", 0.8371, 0.328, 0.8079], ["O", 0.1456, 0.3202, 0.9609], ["Sc", 0.5263, 0.6578, 0.7823], ["O", 0.1366, 0.2679, 0.9043], ["O", 0.5152, 0.6891, 0.9088], ["Pr", 0.0745, 0.6787, 0.9337], ["O", 0.9887, 0.6869, 0.6911], ["Pr", 0.2345, 0.9448, 0.7768], ["O", 0.1023, 0.0851, 0.7714], ["O", 0.5549, 0.4626, 0.7534], ["Pr", 0.9255, 0.691, 0.8246], ["O", 0.8448, 0.6805, 0.638], ["O", 0.0177, 0.041, 0.8317], ["Pr", 0.5365, 0.2298, 0.7296], ["Pr", 0.4859, 0.6524, 0.6666], ["Pr", 0.8596, 0.249, 0.7332], ["O", 0.7816, 0.4019, 0.7133], ["Pr", 0.6817, 0.0885, 0.8709], ["O", 0.4294, 0.0043, 0.7502], ["Sc", 0.0912, 0.1041, 0.8749], ["O", 0.7189, 0.7116, 0.6912], ["O", 0.5968, 0.8462, 0.8574], ["O", 0.1238, 0.0068, 0.9076], ["O", 0.5003, 0.3037, 0.684], ["O", 0.6678, 0.5127, 0.8984], ["Pr", 0.9352, 0.6206, 0.7407], ["O", 0.4013, 0.221, 0.8009], ["Pr", 0.2004, 0.2442, 0.8085], ["Sc", 0.1027, 0.1244, 0.724], ["Sc", 0.5078, 0.1599, 0.6575], ["O", 0.4227, 0.7433, 0.8004], ["Sc", 0.9937, 0.3423, 0.9368], ["O", 0.832, 0.6565, 0.9568], ["Sc", 0.6787, 0.0091, 0.6618], ["O", 0.3559, 0.451, 0.6931], ["O", 0.6722, 0.3225, 0.6379], ["O", 0.8034, 0.7587, 0.8552], ["Sc", 0.4362, 0.7984, 0.8873], ["O", 0.3261, 0.4809, 0.7707], ["O", 0.5035, 0.0237, 0.9615], ["O", 0.5793, 0.8564, 0.6911], ["O", 0.2869, 0.6892, 0.6764], ["O", 0.8034, 0.0276, 0.7526], ["O", 0.9646, 0.9965, 0.9589], ["Sc", 0.114, 0.6711, 0.6615], ["O", 0.1347, 0.5163, 0.9148], ["Sc", 0.9073, 0.9278, 0.7706], ["O", 0.2003, 0.3356, 0.6368], ["Sc", 0.4263, 0.1382, 0.8391], ["O", 0.5031, 0.4919, 0.9604], ["Pr", 0.5765, 0.6213, 0.862], ["O", 0.6202, 0.973, 0.9157], ["O", 0.6505, 0.8366, 0.9623], ["Sc", 0.6613, 0.4912, 0.9415], ["O", 0.2821, 0.1869, 0.8544], ["O", 0.3218, 0.8133, 0.9187], ["O", 0.0875, 0.2948, 0.7229], ["O", 0.5033, 0.4825, 0.6389], ["O", 0.4125, 0.991, 0.8109], ["Pr", 0.3308, 0.4943, 0.9311], ["Pr", 0.0294, 0.283, 0.6694], ["O", 0.9384, 0.9098, 0.7256], ["Sc", 0.7269, 0.3833, 0.8817], ["O", 0.3024, 0.6474, 0.8613], ["Pr", 0.604, 0.9791, 0.7822], ["O", 0.6684, 0.3339, 0.9607], ["O", 0.6344, 0.2664, 0.8464], ["O", 0.1254, 0.1279, 0.68], ["O", 0.8734, 0.0345, 0.8807], ["O", 0.549, 0.7804, 0.7463], ["O", 0.8495, 0.1545, 0.6373], ["O", 0.6919, 0.216, 0.7693], ["Pr", 0.1866, 0.5725, 0.782], ["O", 0.1808, 0.735, 0.7482], ["Sc", 0.3301, 0.297, 0.6641], ["Sc", 0.8092, 0.9364, 0.8374], ["O", 0.5238, 0.5294, 0.8159], ["O", 0.5471, 0.0799, 0.693], ["O", 0.0833, 0.3826, 0.819]]}, "definitions": "The barrier for holes is the channel's valence edge less the insulator's, and that for electrons is the insulator's conduction edge less the channel's. By our own rule, the glass's valence edge passes over one filled level for every 20 anions, which in oxides usually puts it 0.2 to 0.7 eV under the highest, and with nitrogen can put it further. Its conduction edge passes over up to as many empty levels that are spread over fewer than ten atoms.", "run_times": ["r²SCAN and HSE06 on the channel's crystal in our DFT code (4 atoms): 11 s on 16 vCPUs (Intel Xeon).", "melt, quench and vibrations of the glass with PET-MAD, 6 runs (100 atoms): 1,137 to 1,873 s each on 4 vCPUs (AMD EPYC).", "r²SCAN relaxation of the glass in our DFT code, 6 runs (100 atoms): 217 to 840 s each on 16 vCPUs (Intel Xeon).", "levels of the glass in our DFT code, once with HSE06 and twice with dielectric-dependent PBE0, 6 runs (100 atoms): 319 to 1,586 s each on 16 vCPUs (Intel Xeon).", "melt and quench of the insulator on the channel with PET-MAD, 10 runs (282 atoms): 1,145 to 1,337 s each on 16 vCPUs (AMD EPYC).", "r²SCAN relaxation of the stack in our DFT code, 10 runs (372 atoms): 489 to 1,233 s each on 16 vCPUs (Intel Xeon)."]}